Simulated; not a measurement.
{"formula": "Li4Fe3Cr3Sn2O16", "space_group": "P1", "property": "relaxed structure and formation energy", "method": {"name": "r²SCAN+U (U = 2.5 eV on Fe and 1 eV on Cr)", "program": "dft", "known_error": "On oxides and halides with a U in our tests, it missed measured formation enthalpies by 0.03 eV per atom and volumes by 1% on average. Its competing phases and elements may have used any of our builds. Put on one zero, their energies agreed within 0.13 meV per atom in nine of ten, but about one magnetic run in fifty ended in another state."}, "notes": ["A learned potential took the relaxation's first steps, and DFT finished it. No distortion of lower symmetry was looked for, except any that an order of spins or orbitals brings, so the crystal may be unstable against one.", "The values with spin–orbit coupling rest on a further run, with no atom moved and the spins started along c. All the others leave it out.", "The hull is built from a list of measured and predicted phases of these elements, in the same method. Most of those were relaxed by a learned potential and then loosely by DFT, which in a few left the potential's cell as it was.", "The energies of the metals with a U, and of O₂, F₂ and Cl₂, each have a shift that is fitted to measured formation enthalpies.", "A label such as Li1 counts that element's sites, in the structure's order.", "Its gap is called direct or indirect in the zone of the magnetic cell, which is twice as large as the crystal's primitive cell and folds its bands.", "In our tests on oxides, the gap in r²SCAN with a U missed measured ones by 0.5 eV on average, and was about as often too wide as too narrow.", "r²SCAN+U can choose the wrong magnetic order, or give one to a crystal that really has none."], "caution": "Some of these results are doubtful; see the notes after them.", "structure": {"cell": {"a": 5.891, "b": 5.886, "c": 9.619, "alpha": 89.93, "beta": 90.47, "gamma": 119.98}, "sites": [["Li", "1a", 0, 0, 0], ["Li", "1a", 0.0039, 1.0091, 0.5011], ["Li", "1a", 0.3439, 0.6668, 0.5993], ["Li", "1a", 0.6856, 0.3488, 0.0972], ["Fe", "1a", 0.183, 0.3465, 0.2787], ["Fe", "1a", 0.1703, 0.8327, 0.2833], ["Fe", "1a", 0.3469, 0.1805, 0.7844], ["Cr", "1a", 0.6656, 0.8435, 0.2758], ["Cr", "1a", 0.8297, 0.167, 0.7747], ["Cr", "1a", 0.8406, 0.6632, 0.7797], ["Sn", "1a", 0.3426, 0.6729, 0.0012], ["Sn", "1a", 0.6759, 0.3403, 0.5025], ["O", "1a", 0.0496, 0.5339, 0.155], ["O", "1a", 0.1606, 0.3247, 0.8957], ["O", "1a", 0.1716, 0.8488, 0.8952], ["O", "1a", 0.3288, 0.1609, 0.3971], ["O", "1a", 0.3658, 0.6831, 0.3875], ["O", "1a", 0.5098, 0.977, 0.1578], ["O", "1a", 0.4999, 0.5308, 0.153], ["O", "1a", 0.526, 0.4834, 0.6569], ["O", "1a", 0.5381, 0.0368, 0.6585], ["O", "1a", 0.6848, 0.8419, 0.8912], ["O", "1a", 0.6909, 0.3327, 0.8866], ["O", "1a", 0.8459, 0.1689, 0.3928], ["O", "1a", 0.8405, 0.6862, 0.3954], ["O", "1a", 0.9752, 0.4842, 0.6557], ["O", "1a", 0.9932, 0.9968, 0.1864], ["O", "1a", 0.9979, 0.0062, 0.6882]], "relaxed_in": "r²SCAN+U (U = 2.5 eV on Fe and 1 eV on Cr)", "before_relaxation": {"source": "a calculated one from the Materials Project", "space_group": "P1", "cell": {"a": 5.967, "b": 5.986, "c": 9.747, "alpha": 90.09, "beta": 90.38, "gamma": 119.89}, "sites": [["Li", "1a", 0, 0, 0], ["Li", "1a", 0.0022, 0.9992, 0.4999], ["Li", "1a", 0.3351, 0.6626, 0.5988], ["Li", "1a", 0.6735, 0.3303, 0.0973], ["Fe", "1a", 0.1661, 0.3363, 0.2804], ["Fe", "1a", 0.1722, 0.8295, 0.2784], ["Fe", "1a", 0.3388, 0.1702, 0.781], ["Cr", "1a", 0.6581, 0.8228, 0.2763], ["Cr", "1a", 0.8259, 0.1656, 0.7757], ["Cr", "1a", 0.8324, 0.6607, 0.7789], ["Sn", "1a", 0.3359, 0.6692, 0.0003], ["Sn", "1a", 0.6677, 0.335, 0.5018], ["O", "1a", 0.0402, 0.5134, 0.1536], ["O", "1a", 0.159, 0.3211, 0.894], ["O", "1a", 0.1651, 0.8439, 0.8937], ["O", "1a", 0.3225, 0.1623, 0.3936], ["O", "1a", 0.3536, 0.6763, 0.3862], ["O", "1a", 0.4897, 0.9654, 0.1541], ["O", "1a", 0.5001, 0.5292, 0.1564], ["O", "1a", 0.5157, 0.4772, 0.6561], ["O", "1a", 0.5289, 0.0324, 0.6572], ["O", "1a", 0.6813, 0.8412, 0.8926], ["O", "1a", 0.6825, 0.3283, 0.8848], ["O", "1a", 0.8343, 0.1534, 0.3937], ["O", "1a", 0.841, 0.6777, 0.3937], ["O", "1a", 0.9671, 0.4782, 0.656], ["O", "1a", 0.9878, 0.993, 0.1871], ["O", "1a", 0.9922, 0.0042, 0.6867]]}}, "values": {"formation_energy_eV_per_atom": -2.03, "energy_above_hull_meV_per_atom": 44, "band_gap_eV": 0.57, "gap_is_direct": true, "least_direct_gap_eV": 0.57, "density_g_per_cm3": 4.86, "volume_Å3_per_atom": 10.32, "magnetic_order": "antiferromagnetic", "kind_of_order_is_decided_in_this_method": true, "net_moment_μB_per_formula_unit": 0.0, "formation_energy_with_spin_orbit_eV_per_atom": -2.028, "band_gap_with_spin_orbit_eV": 0.57, "dimensions_of_bonding": 3, "is_polar": true, "nearest_neighbours_Å": {"Li–O": 1.79, "Cr–O": 1.86, "Fe–O": 1.97, "Sn–O": 2.03}, "neighbours": {"Li1 and Li2": "4 O at 1.79 to 1.94 Å [LiO₄, with angles of 94 to 122°]", "Li3 and Li4": "4 O at 1.93 to 2.04 Å [LiO₄ tetrahedron, angles 104 to 113°]", "Fe1, Fe2 and Fe3": "6 O at 1.97 to 2.13 Å [FeO₆ octahedron, angles 79 to 101°]", "Cr1 and Cr2": "6 O at 1.86 to 2.04 Å [CrO₆ octahedron, uneven bonds, angles 81 to 98°]", "Cr3": "6 O at 1.96 to 2.02 Å [CrO₆ octahedron, angles 79 to 99°]", "Sn1 and Sn2": "6 O at 2.03 to 2.16 Å [SnO₆ octahedron, angles 75 to 97°]", "O1 and O4": "1 Li at 1.93 to 1.94 Å, 2 Fe at 1.97 to 2.04 Å and 1 Sn at 2.03 to 2.11 Å", "O2, O3, O6, O7, O8, O9, O12 and O13": "1 Li at 1.92 to 1.99 Å, 1 Fe at 1.98 to 2.13 Å, 1 Sn at 2.04 to 2.16 Å and 1 Cr at 1.86 to 2.04 Å", "O5": "1 Cr at 1.88 Å, 2 Fe at 2.01 and 2.02 Å and 1 Li at 2.04 Å", "O10 and O14": "1 Li at 1.91 to 1.96 Å, 2 Cr at 1.99 to 2.02 Å and 1 Sn at 2.05 to 2.11 Å", "O11": "2 Cr at 1.90 and 1.98 Å, 1 Fe at 2.01 Å and 1 Li at 2.03 Å", "O15": "1 Li at 1.79 Å, 1 Cr at 1.89 Å and 2 Fe at 1.97 and 1.99 Å", "O16": "1 Li at 1.80 Å, 2 Cr at 1.88 and 1.96 Å and 1 Fe at 2.00 Å"}, "shortest_distances_of_other_pairs_Å": {"Li–Cr": 2.72, "Li–Fe": 2.74, "Fe–Cr": 2.88, "Cr–Cr": 2.89, "Fe–Fe": 2.9, "Cr–Sn": 3.1, "Fe–Sn": 3.15, "Li–Sn": 3.35, "Li–Li": 3.45}, "lowest_mixture_of_other_formulas": [{"formula": "LiFe5O8", "space_group": "P4_332", "share_of_atoms": 0.292, "formation_energy_eV_per_atom": -1.789, "structure_is_from": "the Materials Project"}, {"formula": "LiCrO2", "space_group": "R-3m", "share_of_atoms": 0.286, "formation_energy_eV_per_atom": -2.41, "structure_is_from": "the Materials Project"}, {"formula": "SnO2", "space_group": "P4_2/mnm", "share_of_atoms": 0.214, "formation_energy_eV_per_atom": -1.968, "structure_is_from": "the Materials Project"}, {"formula": "Li2CrO4", "space_group": "R-3", "share_of_atoms": 0.167, "formation_energy_eV_per_atom": -2.08, "structure_is_from": "the Materials Project"}, {"formula": "LiFeCr4O8", "space_group": "F-43m", "share_of_atoms": 0.042, "formation_energy_eV_per_atom": -2.285, "structure_is_by_analogy": true}], "energy_above_that_mixture_meV_per_atom": 44}, "notes_on_the_results": {"notes": ["Through its 4 O, each Li shares edges with 0 to 2 Fe and 0 to 2 Cr, and corners with 1 to 5 Fe, 1 to 5 Cr and 3 Sn. Through their 6 O, Fe1 and Fe2 each share edges with 1 Li, 2 Fe, 2 Cr and 1 Sn, and corners with 4 Li and 2 Sn. Through its 6 O, Fe3 shares edges with 1 Li, 4 Cr and 1 Sn, and corners with 4 Li and 2 Sn. Through its 6 O, Cr1 shares edges with 1 Li, 4 Fe and 1 Sn, and corners with 4 Li and 2 Sn. Through their 6 O, Cr2 and Cr3 each share edges with 1 Li, 2 Fe, 2 Cr and 1 Sn, and corners with 4 Li and 2 Sn. Through its 6 O, Sn1 shares edges with 2 Fe and 1 Cr, and corners with 6 Li, 2 Fe and 4 Cr. Through its 6 O, Sn2 shares edges with 1 Fe and 2 Cr, and corners with 6 Li, 4 Fe and 2 Cr.", "The formation energy is relative to bcc Li, Fe's fitted energy, Cr's fitted energy, grey Sn and O₂'s fitted energy.", "No other structure of this formula was found to lie lower.", "Occupations of the d shells' natural orbitals, out of 1 for each spin, with U = 1 eV on Cr and 2.5 eV on Fe: Fe1, majority 1.00 × 3, 0.99 × 2 and minority 0.27 × 2, 0.09, 0.08, 0.07; Fe2, majority 1.00 × 3, 0.99, 0.96 and minority 0.28, 0.27, 0.10, 0.09, 0.07; Fe3, majority 1.00 × 3, 0.99, 0.97 and minority 0.28, 0.27, 0.10, 0.09, 0.07; Cr1, majority 0.98 × 2, 0.44, 0.41, 0.36 and minority 0.33, 0.30, 0.16, 0.13, 0.12. Other sites are left out.", "The electrons with a U may settle in several states, and this is the lowest that a search found in this cell."]}, "run_times": {"relaxation_and_ground_state": ["The learned potential PET-OMat, first guess at the structure, which DFT may not use (28 atoms): 17 s on 4 vCPUs (Intel Xeon).", "r²SCAN+U single point, 80 runs: from 14 s (28 atoms, 32 k-points, spin-polarised) to 3.5 min (56 atoms, 84 k-points, spin-polarised) on 16 vCPUs, summing to 74 min.", "r²SCAN+U search for the lowest filling of the orbitals, 2 runs (28 atoms, 12 k-points, spin-polarised, light settings): 6.8 to 9.1 min each on 4 vCPUs (Intel Xeon).", "r²SCAN+U search for the lowest filling of the orbitals (56 atoms, 8 k-points, spin-polarised, light settings): 37 s on 16 vCPUs (Intel Xeon).", "r²SCAN+U relaxation, 9 runs (spin-polarised): from 1.8 min (28 atoms, 168 k-points, 2 steps) to 14 min (28 atoms, 168 k-points, 13 steps) on 16 vCPUs (Intel Xeon), summing to 44 min.", "r²SCAN+U single point with band energies, 3 runs (56 atoms, spin-polarised): from 75 s (36 k-points, bands at 12 k-points) to 6.4 min (84 k-points, bands at 171 k-points) on 16 vCPUs (Intel Xeon), summing to 14 min.", "r²SCAN+U+SOC single point with band energies (56 atoms, 36 k-points, bands at 12 k-points): 3.1 min on 16 vCPUs (Intel Xeon).", "Together these used 37 vCPU-hours."]}}